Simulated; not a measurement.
{"formula": "MnCoSb", "space_group": "P4/nmm", "property": "relaxed structure and formation energy", "method": {"name": "r²SCAN", "program": "dft", "known_error": "On magnetic metals in our tests, it missed measured formation enthalpies by 0.08 eV per atom and volumes by 2% on average. Its competing phases and elements may have used any of our builds. Put on one zero, their energies agreed within 0.13 meV per atom in nine of ten, but about one magnetic run in fifty ended in another state."}, "notes": ["A learned potential took the relaxation's first steps, and DFT finished it. No distortion of lower symmetry was looked for, except any that an order of spins or orbitals brings, so the crystal may be unstable against one.", "The values with spin–orbit coupling rest on a further run, with no atom moved and the spins started along c. All the others leave it out.", "The hull is built from a list of measured and predicted phases of these elements, in the same method. Most of those were relaxed by a learned potential and then loosely by DFT, which in a few left the potential's cell as it was.", "In our tests the cohesive energies of 22 transition metals missed by 0.4 eV per atom on average, and a compound carries its elements' errors in proportion.", "The states at the Fermi level are averaged over about 0.1 eV.", "The relaxed crystal is itself among the listed phases, one from the Materials Project.", "r²SCAN puts the magnetic metals Cr, Fe and Co too low in energy beside many of their compounds, so one that has been made can seem unstable, most of all where that element is among its competing phases. In our tests, the formation energies of CoSb, Co₂P, Zr₂Co, HfCo₂, FeGe, FeSi and Cr₃Si lay about 0.1 to 0.2 eV per atom above measured ones, but those of Pt's alloys with Cr or Fe (CrPt₃, FePt, FePt₃ and Fe₃Pt) lay about as far below.", "r²SCAN can give a metal moments that are too large, or that the real one lacks, and can choose the wrong order.", "r²SCAN's large moments on Mn made several metals' volumes over 5% too large in our tests."], "structure": {"origin_choice": 2, "cell": {"a": 4.102, "c": 5.971}, "sites": [["Mn", "2c", 0.25, 0.25, 0.2533], ["Co", "2a", 0.75, 0.25, 0], ["Sb", "2c", 0.25, 0.25, 0.7317]], "relaxed_in": "r²SCAN", "before_relaxation": {"source": "a calculated one from the Open Quantum Materials Database", "space_group": "P4/nmm", "origin_choice": 2, "cell": {"a": 4.007, "c": 6.008}, "sites": [["Mn", "2c", 0.25, 0.25, 0.2577], ["Co", "2a", 0.75, 0.25, 0], ["Sb", "2c", 0.25, 0.25, 0.7191]]}}, "values": {"formation_energy_eV_per_atom": -0.173, "energy_above_hull_meV_per_atom": 17, "cohesive_energy_eV_per_atom": 3.67, "band_gap_eV": 0.0, "states_at_fermi_level_per_eV_per_atom": 0.35, "unenhanced_sommerfeld_coefficient_mJ_per_K2_per_mol_of_atoms": 0.83, "density_g_per_cm3": 7.79, "volume_Å3_per_atom": 16.75, "magnetic_order": "ferromagnetic", "kind_of_order_is_decided_in_this_method": true, "net_moment_μB_per_formula_unit": 5.08, "formation_energy_with_spin_orbit_eV_per_atom": -0.17, "band_gap_with_spin_orbit_eV": 0.0, "states_at_fermi_level_with_spin_orbit_per_eV_per_atom": 0.36, "dimensions_of_bonding": 3, "is_polar": false, "nearest_neighbours_Å": {"Mn–Co": 2.55, "Co–Sb": 2.6}, "neighbours": {"Mn": "4 Co at 2.55 Å and 5 Sb (1 at 2.86 and 4 at 2.90 Å)", "Co": "4 Mn at 2.55 Å, 4 Sb at 2.60 Å and 4 Co at 2.90 Å [distorted cuboctahedron]", "Sb": "4 Co at 2.60 Å and 5 Mn (1 at 2.86 and 4 at 2.90 Å)"}, "lowest_mixture_of_other_formulas": [{"formula": "Co2MnSb", "space_group": "Fm-3m", "share_of_atoms": 0.667, "formation_energy_eV_per_atom": -0.165, "structure_is_from": "the Materials Project"}, {"formula": "MnSb", "space_group": "P6_3/mmc", "share_of_atoms": 0.333, "formation_energy_eV_per_atom": -0.235, "structure_is_from": "the Materials Project"}], "energy_above_that_mixture_meV_per_atom": 15}, "measured": ["Measured on MnCoSb (Fm-3m): saturation moment per atom 1.333 μB (magnetization).", "Measured on CoMnSb (Fm-3m superstructure of C1b): saturation moment per atom 1.27 μB (stoichiometric bulk sample)."], "notes_on_the_results": {"notes": ["The formation energy is relative to antiferromagnetic δ-Mn (lower in r²SCAN than its usual form), ferromagnetic fcc Co (lower in r²SCAN than its usual form) and rhombohedral Sb.", "The crystal lies 17 meV per atom above another structure of this formula, one from the Materials Project in space group Fm-3m. That structure has a formation energy of −0.191 eV per atom and 16.5 Å³ per atom, and is listed with 24 atoms in its primitive cell. On its own mesh of k-points, that structure's gap is zero in r²SCAN (a full calculation may find another magnetic order, and a gap that differs by about 1 eV).", "Another structure of this formula, one from the Materials Project in space group F-43m, lies 17 meV per atom above the crystal."]}, "run_times": {"relaxation_and_ground_state": ["The learned potential PET-OMat, first guess at the structure, which DFT may not use (6 atoms): 10 s on 4 vCPUs (AMD EPYC).", "r²SCAN single point, 11 runs (spin-polarised): from 8 s (6 atoms, 96 k-points) to 31 s (6 atoms, 490 k-points, light settings) on 4 vCPUs (Intel Xeon), summing to 3.6 min.", "r²SCAN single point, 8 runs (12 atoms, spin-polarised): from 9 s (250 k-points, light settings) to 22 s (256 k-points, light settings) on 16 vCPUs, summing to 2.0 min.", "r²SCAN relaxation, 4 runs (spin-polarised): from 8 s (12 atoms, 196 k-points, 6 steps) to 29 s (12 atoms, 200 k-points, 7 steps) on 16 vCPUs, summing to 68 s.", "r²SCAN single point with band energies (6 atoms, 864 k-points, bands at 209 k-points, spin-polarised): 10 s on 16 vCPUs (AMD EPYC).", "r²SCAN single point with density of states (6 atoms, 245 k-points, 1,960-point k-mesh for the density of states, spin-polarised): 37 s on 4 vCPUs (Intel Xeon).", "r²SCAN+SOC single point with density of states (6 atoms, 245 k-points, 1,960-point k-mesh for the density of states): 22 s on 16 vCPUs (Intel Xeon).", "Together these used 76 vCPU-minutes."]}}